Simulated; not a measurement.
{"formula": "BaCuB2O5", "space_group": "C2", "property": "relaxed structure and ground state", "method": {"name": "RPBE", "program": "dft", "in_general": "The crystal is relaxed with density functional theory in a plane-wave PAW code, using RPBE, a GGA functional, with spin. DFT starts from a learned potential's guess (PET-MAD or PET-OMat) where that lies near the starting structure, and from the starting structure too where the guess goes far. A few collinear magnetic orders are tried wherever a moment survives, and the relaxation keeps the starting symmetry unless such an order lowers it. All this is at 0 K, for perfectly ordered crystals, without zero-point energy, spin–orbit coupling, a Hubbard U or long-range dispersion forces."}, "structure": {"cell": {"a": 6.549, "b": 9.359, "c": 4.262, "beta": 96.88}, "sites": [["Ba", "2a", 0, 0, 0], ["Cu", "2b", 0, 0.5876, 0.5], ["B", "4c", 0.1791, 0.3048, 0.408], ["O", "2b", 0, 0.2369, 0.5], ["O", "4c", 0.1905, 0.7241, 0.7469], ["O", "4c", 0.2199, 0.4471, 0.4702]], "relaxed_in": "RPBE", "starting_structure": "a measured one from the Crystallography Open Database", "before_relaxation": {"space_group": "C2", "cell": {"a": 6.485, "b": 9.165, "c": 3.971, "beta": 96.14}, "sites": [["Ba", "2a", 0, 0, 0], ["Cu", "2b", 0, 0.5898, 0.5], ["B", "4c", 0.1792, 0.3087, 0.4], ["O", "2b", 0, 0.238, 0.5], ["O", "4c", 0.1868, 0.7279, 0.757], ["O", "4c", 0.2137, 0.4529, 0.465]]}}, "values": {"volume_Å3_per_atom": 14.41, "density_g_per_cm3": 3.87, "formation_energy_eV_per_atom": -2.088, "band_gap_eV": 0.86, "least_direct_gap_eV": 1.02, "magnetic_order": "antiferromagnetic", "net_spin_moment_μB_per_formula_unit": 0.0, "largest_atomic_spin_moment_μB": 0.6}, "measured": ["Measured at an unlisted temperature: a = 6.485 Å, b = 9.165 Å, c = 3.971 Å and β = 96.14° (Smith and Keszler, Journal of Solid State Chemistry, 1997; COD 1510883). The relaxed volume is 10.5% larger. In the measured cell, the relaxed fractional coordinates put every atom within 0.05 Å of its measured place."], "notes_on_the_results": {"notes": ["Relaxed BaCuB₂O₅: space group C2, 9 atoms in the primitive cell, 14.41 Å³ per atom, 3.87 g/cm³", "Neighbours: Ba has 10 O at 2.78 to 3.12 Å. Cu has 4 O (2 at 1.96 and 2 at 2.00 Å) [CuO₄, with angles of 93, 96, 100 and 144°]. B has 3 O (1 at 1.37, 1 at 1.38 and 1 at 1.43 Å). O1 has 2 B at 1.43 Å (127° apart) and 2 Ba at 3.08 Å. O2 has 1 B at 1.37 Å, 1 Cu at 2.00 Å (B–O–Cu 119°) and 2 Ba at 3.02 and 3.12 Å. O3 has 1 B at 1.38 Å, 1 Cu at 1.96 Å (B–O–Cu 122°) and 2 Ba at 2.78 and 2.92 Å. The shortest Ba–B distance is 3.41 Å and Ba–Cu 3.78 Å.", "Formation energy: −2.088 eV per atom, from bcc Ba (space group Im-3m), fcc Cu (space group Fm-3m), α-rhombohedral B (space group R-3m) and O₂ molecules.", "Magnetism: undecided, since the lowest states are too close to rank with confidence. One has a net moment of 1.0 μB per formula unit, and the results here are for another, which is antiferromagnetic, with no net moment. Spins are opposed in all of the Cu–Cu pairs at 4.26 Å and in none at 5.71 Å. The spins form alternating (001) layers, 4.2 Å apart. The moments within atomic spheres, whose radii are about 0.4 of each atom's shortest bond and so grow with it, are Cu ±0.60, O2 ±0.06, O3 ±0.07 μB.", "This is the lowest state found from 12 collinear starts. On the structure relaxed from parallel spins, rougher runs with fewer k-points give the states these energies in meV per Cu, by the share of Cu–Cu pairs that are opposed: this order (all at 4.26 Å and none at 5.71 Å), −0.4; parallel, 0; all at 4.26 Å and half at 5.71 Å, +1.3; half at 4.26 Å and half at 5.71 Å, +1.4. With the full k-points, and relaxed only where that promised a gain, this state lies 0.4 meV per Cu below parallel spins. Relaxing this order promised next to no gain, so its structure is the one to which the parallel start relaxed. In the rougher runs, an opposed order at +1.3 meV per Cu has a gap in RPBE that is 0.08 eV wider than parallel spins'. The list leaves out further states, from +1.5 up.", "Band gap (RPBE): 0.86 eV, indirect. The least direct gap is 1.02 eV. That is in the zone of the magnetic cell, which is twice as large as the crystal's primitive cell and folds its bands."]}, "run_times": {"this_calculation": ["RPBE single point, 20 runs: from 7 s (9 atoms, 96 k-points, light settings) to 93 s (18 atoms, 80 k-points, spin-polarised, light settings) on 4 vCPUs (Intel Xeon), summing to 14 min.", "RPBE single point, 2 runs (spin-polarised): 10 s (18 atoms, 160 k-points) and 13 s (36 atoms, 32 k-points, light settings) on 16 vCPUs (AMD EPYC).", "RPBE relaxation, 3 runs (spin-polarised): from 19 s (18 atoms, 75 k-points, 2 steps) to 60 s (18 atoms, 75 k-points, 12 steps) on 16 vCPUs, summing to 1.9 min.", "RPBE single point with band energies, 2 runs (18 atoms, 160 k-points, spin-polarised): 20 s (bands at 32 k-points) and 48 s (bands at 145 k-points) on 16 vCPUs.", "Together these used 1.8 vCPU-hours."]}}